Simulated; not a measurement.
{"formula": "K2IBr", "space_group": "Pmmn", "property": "spin–orbit splittings at the band edges", "method": {"name": "r²SCAN with spin–orbit coupling", "program": "dft", "known_error": "In our tests on 11 semiconductors with no atom heavier than tellurium, r²SCAN's split-off energies were typically 5% under the measured ones (in Carrier and Wei, arXiv:cond-mat/0403409), while its gaps are usually too narrow, and its spin splittings have had only one test against measurement (Sakano et al., arXiv:1205.3005)."}, "notes": ["The bands, and so the gap, were made self-consistent with spin–orbit coupling, with no atom moved.", "The crystal has an inversion, which with time reversal keeps every level twofold, so no band's spins are split.", "The remaining notes are on the crystal's structure and ground state.", "The gap of a halide in r²SCAN+rVV10 is typically 25 to 35% too narrow, by our tests.", "With spin–orbit coupling a gap in r²SCAN+rVV10 is usually too narrow, so it needn't be nearer the real one than the gap without."], "structure": {"origin_choice": 2, "cell": {"a": 4.77, "b": 6.806, "c": 9.604}, "sites": [["K", "2a", 0.25, 0.25, 0.1115], ["K", "2a", 0.25, 0.25, 0.6414], ["I", "2b", 0.25, 0.75, 0.6261], ["Br", "2b", 0.25, 0.75, 0.1208]], "relaxed_in": "r²SCAN+rVV10", "starting_structure": "a calculated one from the Alexandria database"}, "values": {"r²SCAN_gap_without_the_coupling_eV": 4.57, "r²SCAN_gap_with_the_coupling_eV": 4.32, "valence_top_at": "Γ", "conduction_bottom_at": "Γ", "valence_spin_splitting_meV": 0, "valence_spin_splitting_coefficient_α_eV_Å": 0, "conduction_spin_splitting_meV": 0, "conduction_spin_splitting_coefficient_α_eV_Å": 0}, "ground_state": {"method": "r²SCAN+rVV10", "program": "dft", "energy_above_hull_meV_per_atom": 8, "magnetic_order": "none"}, "notes_on_the_results": {"notes": ["Without the coupling, neither edge is a threefold level that lies clear of the other bands, so no split-off energy is given."]}, "run_times": {"this_property": ["r²SCAN single point, 2 runs (8 atoms): 9 s (36 k-points) and 16 s (120 k-points) on 4 vCPUs (Intel Xeon).", "r²SCAN single point with band energies, 2 runs (8 atoms, 36 k-points): 9 s (bands at 4 k-points) and 23 s (bands at 72 k-points) on 4 vCPUs (Intel Xeon).", "r²SCAN+SOC single point with band energies (8 atoms, 36 k-points, with a search for the band edges over many further k-points): 14 s on 16 vCPUs (Intel Xeon).", "Together these used 7.5 vCPU-minutes."]}}